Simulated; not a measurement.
{"formula": "C14H14O3", "space_group": "P2_1", "property": "effective masses", "method": {"name": "r²SCAN+rVV10 without spin–orbit coupling or phonons, as the bare bands' conductivity masses, averaged over each edge's carriers at 300 K", "program": "The DFT code and BoltzTraP2 26.3.1"}, "notes": ["A carrier's mass is the harmonic mean over directions.", "The distance to the next band is the least at one k-point, among the states within 0.1 eV of the edge.", "A density-of-states mass gives the effective density of states at 300 K, and can lie under the conductivity mass where a band isn't parabolic.", "Values are capped at 50 mₑ. A heavier mass is only rough, and the interpolation's noise can make it far too light.", "Coordinates of k are in the reciprocal axes of the conventional cell.", "The remaining notes are on the crystal's structure and ground state.", "In a crystal of molecules, the gap in r²SCAN+rVV10 was typically 35 to 45% narrower than by G₀W₀ in our tests."], "structure": {"cell": {"a": 7.599, "b": 5.612, "c": 13.204, "beta": 93.52}, "sites": [["C", "2a", 0.0244, 0, 0.4039], ["C", "2a", 0.1242, 0.7888, 0.3627], ["C", "2a", 0.1468, 0.5613, 0], ["C", "2a", 0.1487, 0.6726, 0.1805], ["C", "2a", 0.175, 0.6212, 0.902], ["C", "2a", 0.1865, 0.8339, 0.2573], ["C", "2a", 0.1959, 0.7178, 0.0807], ["C", "2a", 0.2599, 0.8377, 0.8797], ["C", "2a", 0.2821, 0.0426, 0.2363], ["C", "2a", 0.2849, 0.9336, 0.0584], ["C", "2a", 0.2861, 0.729, 0.4304], ["C", "2a", 0.3182, 0.9898, 0.9566], ["C", "2a", 0.3301, 0.0902, 0.1398], ["C", "2a", 0.3601, 0.0894, 0.7502], ["H", "2a", 0.0226, 0.4565, 0.522], ["H", "2a", 0.0407, 0.63, 0.3582], ["H", "2a", 0.089, 0.5447, 0.6474], ["H", "2a", 0.0774, 0.5097, 0.1954], ["H", "2a", 0.0815, 0.3956, 0.0167], ["H", "2a", 0.1099, 0.1555, 0.412], ["H", "2a", 0.1292, 0.5075, 0.8396], ["H", "2a", 0.292, 0.2459, 0.7777], ["H", "2a", 0.3157, 0.1685, 0.2968], ["H", "2a", 0.3534, 0.0888, 0.6676], ["H", "2a", 0.3852, 0.1553, 0.9415], ["H", "2a", 0.3994, 0.2534, 0.1239], ["H", "2a", 0.4381, 0.461, 0.4681], ["H", "2a", 0.4979, 0.094, 0.7795], ["O", "2a", 0.2758, 0.8753, 0.7791], ["O", "2a", 0.3264, 0.5004, 0.4282], ["O", "2a", 0.3718, 0.8801, 0.4785]], "relaxed_in": "r²SCAN+rVV10", "starting_structure": "a measured one from the Crystallography Open Database"}, "values": {"electron_mass_mₑ": 8.9, "electron_masses_by_direction_mₑ": {"along b": 3.3, "at 24° from a": 42, "at 3° from [101]": "over 50"}, "electron_density_of_states_mass_mₑ": 6.5, "effective_density_of_conduction_states_at_300_K_per_cm3": 4.1e+20, "conduction_bottom_at": "zone-boundary point k = (0.5, 0, −0.5)", "distance_to_the_next_conduction_band_eV": 0.15, "hole_mass_mₑ": 14, "hole_masses_by_direction_mₑ": {"along b": 7.5, "along a": 13, "normal to the ab plane": "over 50"}, "hole_density_of_states_mass_mₑ": 11, "effective_density_of_valence_states_at_300_K_per_cm3": 9.7e+20, "valence_top_at": "near k = (0, 0.42, 0.33)", "distance_to_the_next_valence_band_eV": 0.0}, "ground_state": {"method": "r²SCAN+rVV10", "program": "dft", "energy_above_hull_meV_per_atom": 158, "magnetic_order": "none"}, "notes_on_the_results": {"notes": ["Electrons, whose edge lies at the zone-boundary point k = (0.5, 0, −0.5): 3.28 mₑ along b, 41.7 at 24° from a and 110 at 3° from [101], with a harmonic mean of 8.90. Their density-of-states mass, with all bands and valleys, is 6.49 mₑ. At the edge's own wavevector, the next band lies 0.28 eV higher. Among the states within 0.1 eV of the edge, that vertical distance falls to about 0.15 eV.", "Holes, whose edge lies at a point near k = (0, 0.42, 0.33): 7.55 mₑ along b, 13.0 along a and 210 normal to the ab plane, with a harmonic mean of 14.0. Their density-of-states mass, with all bands and valleys, is 11.4 mₑ. At the edge's own wavevector, the next band lies 0.03 eV lower. Among the states within 0.1 eV of the edge, that vertical distance falls to zero."], "on_the_method": {"known_error": "We have no test on crystals of molecules or on bands as narrow as its electrons' and holes', whose masses depend strongly on the functional, and whose real carriers often hop as small polarons."}}, "run_times": {"this_property": ["r²SCAN+rVV10 single point with band energies, 5 runs (62 atoms, 18 k-points): from 9 s (bands at 1 k-point) to 62 s (bands at 320 k-points) on 16 vCPUs (AMD EPYC), summing to 2.9 min.", "BoltzTraP2, band interpolation and Boltzmann transport (62 atoms, 4 bands, 159 irreducible k-points): 2 s on 4 vCPUs (Intel Xeon).", "Together these used 47 vCPU-minutes."]}}